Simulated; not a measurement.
{"formula": "RhRuF6", "space_group": "R-3", "property": "surface energy and band edges", "of": {"face": "(0 1 -1 5)", "termination": "F, with half a plane of Rh at 0.57 Å, F at 0.76 Å and F at 1.50 Å beneath it as cut"}, "method": {"name": "r²SCAN on a slab, with HSE06 for the band edges that are marked so", "program": "dft"}, "notes": ["The cut isn't flat, but goes round some atoms.", "The cut breaks 12.0 Rh–F (2.00 Å) bonds per nm², for the two new faces together.", "The slab is bare and stoichiometric. A learned potential (PET-OMat) chose its cut and starting positions, from which r²SCAN relaxed it, with its middle held.", "The remaining notes are on the crystal's structure and ground state.", "r²SCAN can choose the wrong magnetic order, or give one to a crystal that really has none."], "caution": "Some of these results are doubtful; see the notes after them.", "structure": {"cell": {"a": 4.935, "c": 13.653}, "sites": [["Rh", "3a", 0, 0, 0], ["Ru", "3b", 0, 0, 0.5], ["F", "18f", 0.0048, 0.3414, 0.2508]], "relaxed_in": "r²SCAN", "starting_structure": "a calculated one from the Open Quantum Materials Database", "slab": {"atoms": 128, "thickness_A": 18.4, "surface_cell": {"a": 8.81, "b": 9.87, "gamma": 73.7}}}, "values": {"surface_energy_J_per_m2": null, "ionisation_energy_eV": null, "electron_affinity_eV": null}, "ground_state": {"method": "r²SCAN", "program": "dft", "energy_above_hull_meV_per_atom": 0, "magnetic_order": "antiferromagnetic", "kind_of_order_is_decided_in_this_method": false}, "notes_on_the_results": {"notes": ["The slab, or the cell that it's set against, may not have kept the crystal's state of spins and orbitals, since the slab has under a quarter of that cell's gap. So its figures are unreliable, and none is given as a value.", "The remaining notes are on the crystal's structure and ground state.", "The magnetic order is undecided, since the lowest states are too close to rank with confidence.", "Without a U, the gap in r²SCAN of a compound with moments on an open d shell can be several times too narrow.", "The ground state leaves out spin–orbit coupling, which is strong on Ru, and can change or remove the moments, and with them the order and any gap."], "on_the_method": {"known_error": "None applies, since it gives no value."}}, "run_times": {"this_property": ["The learned potential PET-OMat, first guess at the structure, which DFT may not use (16 atoms): 17 s on 4 vCPUs (AMD EPYC).", "The learned potential PET-OMat, screening and relaxations of candidate slabs, 4 runs: from 79 s (at most 96 atoms, 1 face) to 6.9 min (at most 96 atoms, 13 faces) on 16 vCPUs (AMD EPYC), summing to 12 min.", "r²SCAN relaxation in a fixed cell, 8 runs (spin-polarised, cell with vacuum): from 1.7 min (32 atoms, 25 k-points, 6 steps) to 13 min (80 atoms, 20 k-points, 4 steps) on 16 vCPUs, summing to 57 min.", "r²SCAN relaxation in a fixed cell (128 atoms, 20 k-points, spin-polarised, cell with vacuum, 7 steps): 23 min on 32 vCPUs (Intel Xeon).", "r²SCAN single point, 12 runs (spin-polarised): from 23 s (16 atoms, 180 k-points) to 22 min (64 atoms, 44 k-points, cell with vacuum) on 16 vCPUs, summing to 78 min.", "r²SCAN single point (128 atoms, 42 k-points, spin-polarised, cell with vacuum): 22 min on 32 vCPUs (Intel Xeon).", "r²SCAN single point with band energies, 3 runs (spin-polarised): from 16 s (16 atoms, 96 k-points, bands at 1 k-point) to 29 min (96 atoms, 44 k-points, bands at 22 k-points, cell with vacuum) on 16 vCPUs (Intel Xeon), summing to 50 min.", "r²SCAN single point with band energies (16 atoms, 48 k-points, bands at 1 k-point, spin-polarised): 22 s on 4 vCPUs (Intel Xeon).", "r²SCAN single point with band energies (128 atoms, 42 k-points, bands at 17 k-points, spin-polarised, cell with vacuum): 25 min on 32 vCPUs (Intel Xeon).", "HSE06 single point with band energies (16 atoms, 48 k-points, bands at 6 k-points, spin-polarised): 54 s on 16 vCPUs (Intel Xeon).", "HSE06 single point, 2 runs (spin-polarised, cell with vacuum): 10 min (32 atoms, 20 k-points) and 16 min (64 atoms, 10 k-points) on 16 vCPUs (Intel Xeon).", "HSE06 single point (80 atoms, 9 k-points, spin-polarised, cell with vacuum): 20 min on 32 vCPUs (Intel Xeon).", "Together these used 108 vCPU-hours.", "These runs were for 3 cuts of its faces together."]}}